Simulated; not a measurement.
{"material": "amorphous B₅₆Si₄₄ at 1.993 g/cm³", "family": "covalent amorphous films", "design": {"base": "B", "second": "Si", "second_percent": 44, "third": null, "third_percent": 0, "fourth": null, "fourth_percent": 0, "packing": 84}, "nominal_atomic_percent": {"B": 56.0, "Si": 44.0}, "method": "One cell of this glass, which learned potentials quenched from the melt and DFT then relaxed. One cell's values scatter about the glass's. Springs hindered gas molecules from forming while it was hot, and where there is Si they also hinder any O from bonding to C or H. The density is an input. So fast a quench leaves far more dangling bonds than a real film has, and the composition may really crystallise or unmix. VASP then calculated the cells in r²SCAN+rVV10 at one k-point, without spin. A cell counts as relaxed if no force is over 0.15 eV/Å. A learned potential proposes how the ions follow a strain or a field, and directions in which it slides are pinned. That can leave one cell's modulus a fifth too high. The moduli are Voigt's averages, an upper bound. Neighbours are counted within 0.4 Å of the sum of their covalent radii but not across four-membered rings, and their means are over the atoms other than hydrogen. The mean bond length averages each kind of bond's median, and leaves out bonds to hydrogen. The formation energy is from the elements' crystals and molecules, whose runs had their own cutoff and k-meshes, with no correction. The electrons' responses are plain r²SCAN's. The spectrum is of independent electrons on a finer mesh, with the empty bands raised by HSE06's shift. The index is at 633 nm, from ε∞ in a finite field, with that spectrum's dispersion. A defect's absorption can pull a cell's index below √ε∞.", "check_against_measurements": {"summary": "Against measurements on deposited films, at their measured densities, this method's mean error, and its root-mean-square error in a change, were: Young's modulus 15% high and 31% (9 cases, and 4 with no value); index 31% high and 76% (10 cases, and 7 with no value); dielectric constant κ 4% low and 23% (13 cases, and 1 with no value). Over amorphous materials of all sorts, they were 1% high and 2% for 50 bond lengths, and 1% high and 13% for 53 coordination numbers. The index did no better than predicting no change. No formation energy or thermal conductivity was compared.", "properties": {"Young's modulus": {"bar": "missed, with an error in a change of 31%, against a bar of 22% and 143% for predicting no change", "least_change_taken_as_resolved": "37%"}, "dielectric constant κ": {"bar": "missed, with an error in a change of 23%, against a bar of 15% and 40% for predicting no change", "least_change_taken_as_resolved": "27%"}, "mean bond length": {"bar": "missed, with an error in a change of 2.7% among films, against a bar of 2% and 22% for predicting no change", "least_change_taken_as_resolved": "4%"}, "mean coordination number": {"bar": "missed, with an error in a change of 13% (15% among films), against a bar of 10% and 69% for predicting no change", "least_change_taken_as_resolved": "17%"}}, "failed": {"refractive index": "an error in a change of 76%, against a bar of 3.5% and 18% for predicting no change"}}, "atoms_in_the_cell": {"B": 56, "Si": 44}, "density_g_per_cm3": 1.993, "youngs_modulus_gpa": 121.324, "mean_coordination": 4.78, "mean_bond_length_angstrom": 2.024, "formation_energy_ev_per_atom": 0.395, "pressure_gpa": -6.086, "bulk_modulus_gpa": 66.059, "shear_modulus_gpa": 50.81, "hse06_gap_between_levels_at_gamma_ev": 0.474, "failures": ["It gave no response to a field. Its gap in r²SCAN is under 0.25 eV, which is too narrow for a finite field."], "structure_from_the_learned_potential": {"cubic_cell_side_angstrom": 11.533, "positions_angstrom": {"B": [[9.897, 5.597, 7.491], [8.183, 8.693, 4.575], [7.946, 11.259, 7.963], [1.556, 10.991, 6.856], [1.663, 7.741, 1.414], [10.446, 1.754, 7.81], [9.484, 4.396, 8.733], [10.261, 8.105, 1.583], [8.081, 6.899, 4.365], [3.277, 6.729, 8.866], [5.316, 0.082, 6.441], [10.23, 6.441, 0.858], [0.054, 5.471, 7.048], [10.218, 3.357, 5.4], [11.123, 5.177, 8.759], [11.121, 2.069, 6.189], [6.355, 0.278, 4.946], [7.701, 7.675, 5.929], [1.217, 8.445, 3.229], [6.852, 5.548, 3.842], [3.04, 7.155, 10.372], [7.159, 9.33, 5.843], [8.676, 7.425, 1.004], [9.067, 6.712, 10.978], [4.402, 7.084, 3.349], [0.356, 3.8, 6.13], [9.011, 9.224, 0.841], [5.13, 1.569, 5.444], [0.94, 4.258, 7.897], [11.376, 7.844, 4.615], [5.252, 5.493, 3.008], [0.437, 8.91, 1.749], [6.727, 6.235, 5.48], [0.539, 2.569, 7.558], [6.308, 0.267, 7.913], [5.41, 1.71, 7.193], [0.148, 7.457, 0.623], [10.712, 8.699, 6.121], [10.376, 4.964, 5.92], [1.036, 9.596, 7.843], [3.682, 8.478, 5.931], [6.587, 2.076, 4.621], [7.038, 10.96, 6.454], [5.605, 3.116, 9.664], [10.941, 8.631, 3.13], [3.645, 7.102, 4.906], [9.002, 4.127, 6.854], [9.935, 8.849, 4.477], [11.248, 10.294, 6.712], [3.011, 7.754, 0.349], [9.384, 2.3, 6.512], [6.279, 2.788, 6.159], [5.132, 6.04, 4.619], [9.03, 2.815, 8.108], [8.216, 8.339, 11.087], [2.134, 11.355, 5.023]], "Si": [[4.067, 2.662, 8.401], [2.455, 8.123, 7.578], [10.082, 6.171, 4.275], [6.338, 8.689, 10.391], [6.839, 0.6, 0.238], [10.956, 9.647, 0.245], [1.947, 3.674, 4.802], [9.462, 8.225, 9.46], [7.131, 6.23, 1.841], [7.016, 4.599, 6.677], [9.985, 11.355, 8.069], [11.086, 3.119, 9.332], [5.328, 7.127, 8.797], [2.151, 1.366, 7.549], [4.665, 8.844, 0.543], [9.302, 7.521, 7.218], [4.182, 4.26, 1.651], [3.547, 10.478, 6.274], [5.706, 2.808, 0.124], [6.336, 4.943, 8.995], [5.67, 7.922, 6.495], [11.188, 9.859, 9.376], [0.106, 0.259, 5.297], [10.808, 4.971, 2.295], [1.718, 4.562, 2.627], [2.936, 4.844, 7.984], [4.776, 9.078, 2.898], [9.681, 0.608, 3.488], [7.436, 3.541, 3.406], [6.722, 10.132, 3.749], [8.205, 10.819, 1.921], [9.76, 3.068, 3.422], [8.246, 1.069, 5.355], [11.085, 6.634, 10.358], [0.674, 7.239, 6.378], [2.704, 9.662, 4.03], [3.064, 1.636, 5.284], [4.689, 6.543, 1.276], [2.345, 6.705, 3.222], [6.672, 10.944, 9.696], [3.488, 5.205, 5.66], [8.301, 5.007, 10.293], [7.048, 2.184, 8.47], [7.511, 4.056, 0.915]]}}, "structure_relaxed_by_dft": {"cubic_cell_side_angstrom": 11.533, "positions_angstrom": {"B": [[9.899, 5.627, 7.54], [8.142, 8.687, 4.511], [7.934, 11.368, 8.128], [1.509, 10.96, 6.833], [1.682, 7.717, 1.392], [10.469, 1.764, 7.787], [9.495, 4.364, 8.756], [10.252, 8.113, 1.582], [8.023, 6.894, 4.308], [3.257, 6.785, 8.812], [5.338, 0.074, 6.456], [10.221, 6.448, 0.863], [0.043, 5.586, 7.15], [10.267, 3.404, 5.408], [11.109, 5.16, 8.783], [11.115, 2.049, 6.179], [6.368, 0.269, 4.948], [7.657, 7.684, 5.931], [1.306, 8.427, 3.121], [6.848, 5.526, 3.848], [3.014, 7.164, 10.333], [7.246, 9.348, 5.855], [8.679, 7.438, 1.02], [9.075, 6.696, 10.987], [4.432, 7.065, 3.311], [0.373, 3.804, 6.123], [9.024, 9.228, 0.848], [5.138, 1.554, 5.447], [0.952, 4.274, 7.839], [11.307, 7.934, 4.73], [5.228, 5.448, 3.004], [0.44, 8.849, 1.708], [6.696, 6.217, 5.487], [0.556, 2.594, 7.556], [6.285, 0.222, 7.937], [5.399, 1.714, 7.205], [0.149, 7.455, 0.586], [10.569, 8.733, 6.164], [10.403, 5.008, 5.95], [0.971, 9.567, 7.816], [3.774, 8.508, 5.829], [6.606, 2.078, 4.634], [7.051, 10.948, 6.476], [5.627, 3.098, 9.674], [11.013, 8.501, 3.148], [3.64, 7.077, 4.877], [9.008, 4.16, 6.869], [9.881, 8.761, 4.442], [11.208, 10.299, 6.748], [2.995, 7.703, 0.342], [9.415, 2.288, 6.511], [6.235, 2.802, 6.203], [5.129, 6.024, 4.614], [9.028, 2.833, 8.092], [8.232, 8.321, 11.088], [2.136, 11.3, 5.024]], "Si": [[4.071, 2.681, 8.431], [2.532, 8.224, 7.518], [10.033, 6.174, 4.282], [6.355, 8.649, 10.384], [6.782, 0.614, 0.245], [10.948, 9.742, 0.292], [1.946, 3.641, 4.764], [9.517, 8.24, 9.501], [7.171, 6.271, 1.875], [7.031, 4.608, 6.681], [9.974, 11.379, 8.147], [11.112, 3.068, 9.434], [5.324, 7.098, 8.793], [2.163, 1.386, 7.504], [4.684, 8.774, 0.531], [9.217, 7.538, 7.281], [4.179, 4.222, 1.63], [3.569, 10.474, 6.213], [5.701, 2.858, 0.148], [6.338, 4.937, 8.997], [5.662, 7.849, 6.491], [11.192, 9.898, 9.411], [0.112, 0.243, 5.272], [10.797, 4.981, 2.285], [1.724, 4.534, 2.59], [2.924, 4.882, 7.942], [4.803, 9.069, 2.87], [9.692, 0.604, 3.493], [7.448, 3.517, 3.405], [6.735, 10.162, 3.692], [8.197, 10.82, 1.901], [9.786, 3.081, 3.443], [8.265, 1.034, 5.362], [11.09, 6.617, 10.366], [0.625, 7.399, 6.509], [2.749, 9.61, 3.996], [3.066, 1.622, 5.271], [4.759, 6.47, 1.223], [2.388, 6.668, 3.17], [6.582, 10.936, 9.749], [3.484, 5.16, 5.636], [8.293, 5.009, 10.272], [7.076, 2.166, 8.477], [7.521, 4.12, 0.917]]}}, "run_times": ["melt and quenches on learned NEPs in LAMMPS, and an anneal on PET-MAD-S 1.6, 6 runs (100 atoms): 4,901 to 6,369 s each on 4 vCPUs (AMD EPYC).", "r²SCAN+rVV10 relaxation in VASP, 5 runs (100 atoms): 567 to 1,100 s each on 16 vCPUs (AMD EPYC).", "a step, with no result, 3 runs: 58 to 2,824 s each on 16 vCPUs (AMD EPYC).", "r²SCAN+rVV10 elastic constants in VASP, 4 runs (100 atoms): 664 to 1,003 s each on 16 vCPUs (AMD EPYC).", "HSE06 levels in VASP, 3 runs (100 atoms): 61 to 121 s each on 16 vCPUs (AMD EPYC, Intel Xeon).", "r²SCAN optical spectrum in VASP, 3 runs (100 atoms): 252 to 464 s each on 16 vCPUs (AMD EPYC)."]}